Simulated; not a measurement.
{"solid": "ZrAl", "about": "A crystal that was calculated as a possible film or rival in conductors' atomic layer deposition. It may be unstable, or no solid at these temperatures. It was relaxed from a database's structure, with no shaking. No other forms were searched, so this needn't be the lowest or the usual one.", "method": "Plane-wave PAW DFT, with no Hubbard U or spin–orbit coupling. rev-vdW-DF2 made the structures, and the other functionals are single points on those. Each energy had a search for lower electronic states, and is extrapolated to no smearing. optB88-vdW is close kin to rev-vdW-DF2, so their agreement shows little, and RPBE has no dispersion, which leaves layered and molecular crystals strained or unbound. Every functional's thermal terms come from rev-vdW-DF2's harmonic phonons (by phonopy), at a fixed volume, with no electronic, magnetic or configurational entropy. Melting, sublimation and other changes of phase are ignored.", "lab_check": "Against 26 measured enthalpies of formation of silicides and aluminides, the mean absolute error was 0.032 eV an atom (5.9% of the mean size) in rev-vdW-DF2, 0.046 (8.6%) in r²SCAN+rVV10, 0.049 (9.1%) in optB88-vdW and 0.026 (4.8%) in RPBE. In rev-vdW-DF2, 226 differences between them of over 0.1 eV an atom (0.29 on average) were 15% off, and 100% had the right sign. So rev-vdW-DF2 met our pass mark (0.07 eV an atom and 15%, with differences under 50% off and 85% right in sign). Other solids weren't checked.", "formation_in_eV_an_atom": {"from": "solid Zr and solid Al", "static_energy": {"rev-vdW-DF2": -0.472, "r²SCAN+rVV10": -0.53, "optB88-vdW": -0.474, "RPBE": -0.471}, "agreement_on_that": "The methods agree on the sign, and range over 0.06 eV an atom, or 12% of their mean.", "enthalpy_at_298_K": {"rev-vdW-DF2": -0.469, "r²SCAN+rVV10": -0.527, "optB88-vdW": -0.471, "RPBE": -0.468}, "free_energy_at_200_°C": {"rev-vdW-DF2": -0.447, "r²SCAN+rVV10": -0.505, "optB88-vdW": -0.449, "RPBE": -0.446}, "free_energy_at_300_°C": {"rev-vdW-DF2": -0.442, "r²SCAN+rVV10": -0.5, "optB88-vdW": -0.444, "RPBE": -0.441}, "free_energy_at_400_°C": {"rev-vdW-DF2": -0.437, "r²SCAN+rVV10": -0.495, "optB88-vdW": -0.439, "RPBE": -0.436}}, "in_rev-vdW-DF2": {"space_group": "Cmcm (63)", "volume_in_Å³_an_atom": 19.52, "shortest_distances_in_Å": {"Al–Al": 2.646, "Al–Zr": 2.883, "Zr–Zr": 3.347}, "structure": {"cell": {"a_Å": 3.35, "b_Å": 4.276, "c_Å": 5.703, "alpha": 90.0, "beta": 72.918, "gamma": 90.0}, "fractional_positions": "Zr 0.8397 0.7500 0.3206; Zr 0.1603 0.2500 0.6794; Al 0.5715 0.7500 0.8570; Al 0.4285 0.2500 0.1430"}, "phonons": {"atoms_in_the_supercell": 24, "highest_in_cm⁻¹_with_no_LO–TO_splitting": 381, "zero_point_energy_in_eV_an_atom": 0.038, "entropy_at_298_K_in_J/K_a_mole_of_formula_units": 58.4}}, "run_times": ["rev-vdW-DF2 relaxation of a crystal (4 atoms): 11 s on 16 vCPUs (AMD EPYC).", "rev-vdW-DF2 single point, with a search for lower electronic states (4 atoms): 88 s on 16 vCPUs (Intel Xeon).", "r²SCAN+rVV10 single point, with a search for lower electronic states (4 atoms): 29 s on 16 vCPUs (AMD EPYC).", "optB88-vdW single point, with a search for lower electronic states (4 atoms): 22 s on 16 vCPUs (Intel Xeon).", "RPBE single point, with a search for lower electronic states (4 atoms): 12 s on 16 vCPUs (AMD EPYC).", "rev-vdW-DF2 forces for phonopy's finite displacements, in the DFT code (24 atoms): 30 s on 16 vCPUs (AMD EPYC)."]}